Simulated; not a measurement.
{"material": "amorphous SiO₂/largely crystalline HfO₂ with an oxide layer of 75% Yb and 25% In", "family": "dipole layers between amorphous silica and largely crystalline hafnia", "design": {"dopant": "Yb", "codopant": "In", "share": 25}, "added_cations_1e14_per_cm2": {"In": 1.81, "Yb": 5.44}, "method": "Learned potentials made this structure. NEP89 quenched the two films, and PET-MAD relaxed them, and then, with every mass set to 25 u, melted the middle of the stack at 5000 K, held it at 3200 K for 4.5 ps, cooled it to 1400 K in 9 ps and then to 100 K, and relaxed it. r²SCAN in VASP at 420 eV (PAW, Γ point, dipole correction) then relaxed it for up to 12 steps, towards 0.12 eV/Å. Atoms tagged 0 stayed where the potentials put them, and those tagged 2 moved as one body. A threshold shift is the vacuum step of a blank, which is the same stack with a layer of HfO₂, less this stack's. The learned potential is poor for open 4f shells, so it melted Lu in place of Yb, and only the DFT relaxation tells the two apart. There Yb is trivalent, with its 4f electrons held in the core, so their levels are left out of the gap. Our DFT code has no PAW file of Eu, Gd or Yb with 4f in the core, so VASP calculated these cells. The undoped ones are our DFT code's.", "check_against_measurements": "This method missed its check: for six elements, differences between mean shifts were 0.32 V off, where 0.25 was allowed and predicting no change gives 0.44. That supports a large change's direction, and not its size. The other quantities are unchecked. No measured shift was compared for In. No measured shift was compared for Yb.", "limits": "There is no silicon channel, gate metal or fixed charge, and the layer was put at the interface by hand. The potentials have no explicit long-range electrostatics. PET-MAD's energies favour large dipoles more than r²SCAN's do, so it probably exaggerates differences between layers. The slab's free faces can set its gap. The melt's height is fixed by an assumed volume for each oxide, which the added thickness mostly repeats.", "note": "This is one small glass. Its step scatters from glass to glass by 0.6 to 1.2 V, depending on the layer, so only the mean of many is a prediction. A state's shares are of its weight inside VASP's PAW spheres, and another division would give other shares.", "zero_of_the_shifts": "The blank only adds HfO₂ to HfO₂, which should shift nothing, yet its vacuum step lies 0.26 ± 0.05 V from that of the stack with no layer, for an unknown cause. So the zero of these shifts is unsure by about that much, and those from the blank were mostly more negative than the measured ones. This layer's mean shift is negative from the blank and positive from the stack with no layer, so the calculation doesn't show which way it moves a threshold.", "threshold_shift_of_all_cells_V": {"mean": -0.165, "standard_error": 0.072, "cells": 125, "mean_from_the_stack_with_no_layer": 0.103}, "r2SCAN": {"vacuum_step_hafnia_less_silica_eV": 0.014, "slab_gap_eV": 3.104, "highest_filled_state_shares": {"Si": 0.0, "O": 0.95, "Hf": 0.05, "In": 0.0, "Yb": 0.0}, "lowest_empty_state_shares": {"Si": 0.04, "O": 0.42, "Hf": 0.04, "In": 0.41, "Yb": 0.09}, "threshold_shift_V": -0.865, "largest_force_left_eV_per_angstrom": 0.242, "dopants": {"In": {"effective_coordination_number": 4.23, "oxygen_bond_angstrom": 2.121, "share_of_its_oxygens_on_Si": 0.67, "share_of_its_oxygens_on_Hf": 0.33}, "Yb": {"effective_coordination_number": 5.09, "oxygen_bond_angstrom": 2.181, "share_of_its_oxygens_on_Si": 0.52, "share_of_its_oxygens_on_Hf": 0.56}}, "Si_O_Si_bridges": 40, "oxygens_on_one_Si": 16, "O_O_bonds": 0}, "structure_from_the_learned_potentials": {"cell_angstrom": [10.5, 10.5, 29.0], "elements": "Si O Si O O O O O O Si O O O O Si Si O Si O Si O O O O Si O Si Si O O Si O O Si Si Si O O O Si O Si O O O Si Si Si Si O O O O O O O O O O O Si Si O O Si O O Si O O O O O O O Hf Hf O O Hf O O O Hf O O Hf O Hf O O Hf O Hf O O Hf Hf O O Hf O O Hf O O O O Hf Hf Hf O O O O O Hf O Hf O O O O O O O O Hf Hf O O O Hf Hf Hf O O O O O O Hf Hf O O O O In O Yb O O O Yb O Yb Yb Yb Yb O In O O O", "tags": "00010100001101010001111001111001111101100101001000011001000111011110001111212111112121212121211111221211212122221112212222211211122122121222122211111111111111111111", "positions_angstrom": [[9.522, 5.212, 6.405], [1.116, 10.161, 7.615], [8.882, 2.516, 6.398], [2.236, 9.393, 11.858], [2.77, 6.05, 5.572], [9.454, 4.229, 13.912], [8.828, 3.955, 5.621], [6.67, 3.954, 8.971], [2.35, 8.626, 5.69], [1.227, 9.735, 6.026], [0.38, 5.438, 12.055], [4.077, 9.18, 14.133], [7.623, 1.512, 6.131], [4.483, 8.139, 10.176], [9.323, 7.994, 6.344], [3.366, 4.379, 9.145], [2.025, 3.406, 5.31], [4.542, 7.228, 8.855], [2.175, 1.933, 7.361], [2.941, 0.104, 11.032], [9.758, 9.622, 9.966], [0.728, 1.763, 9.532], [2.377, 1.583, 11.576], [5.944, 7.46, 8.037], [6.15, 8.318, 6.657], [4.533, 0.003, 11.362], [4.793, 0.144, 14.43], [9.574, 8.063, 9.368], [2.801, 0.219, 9.438], [8.635, 5.38, 7.772], [1.447, 2.0, 5.903], [7.196, 10.363, 10.871], [6.096, 2.122, 10.947], [10.388, 0.336, 15.646], [0.279, 4.139, 13.005], [1.376, 2.645, 10.721], [1.71, 0.561, 5.182], [4.255, 3.063, 9.414], [6.042, 0.457, 13.28], [3.375, 7.465, 6.141], [9.518, 6.581, 5.562], [5.306, 6.339, 14.525], [7.717, 8.217, 6.237], [4.22, 5.707, 9.469], [3.365, 7.484, 7.766], [2.111, 4.739, 6.286], [9.543, 5.814, 11.137], [8.258, 4.146, 8.748], [6.875, 0.624, 7.297], [3.033, 4.495, 7.582], [9.944, 7.774, 7.851], [6.479, 7.543, 14.561], [0.31, 2.878, 11.923], [5.924, 9.937, 6.749], [8.842, 2.826, 7.996], [7.943, 8.184, 9.53], [4.935, 7.755, 5.685], [0.576, 4.932, 6.784], [10.242, 9.147, 5.656], [10.298, 6.972, 10.263], [8.119, 9.811, 9.67], [5.794, 2.658, 9.423], [5.98, 1.523, 8.289], [6.203, 5.023, 14.403], [6.001, 0.657, 11.657], [8.989, 4.582, 10.177], [8.853, 0.07, 16.126], [1.67, 0.915, 8.513], [10.326, 1.927, 6.026], [8.086, 10.448, 8.142], [2.078, 3.986, 10.126], [1.372, 7.783, 15.016], [3.34, 1.199, 18.143], [0.2, 10.428, 14.037], [1.478, 4.767, 23.813], [1.569, 5.18, 18.499], [8.484, 6.212, 22.283], [0.357, 1.89, 15.548], [6.814, 1.157, 18.202], [10.154, 7.836, 19.707], [1.529, 6.497, 20.182], [6.826, 9.159, 17.85], [6.727, 2.376, 21.807], [10.243, 2.546, 19.683], [1.472, 2.323, 23.75], [10.201, 3.804, 18.003], [3.227, 3.619, 23.389], [1.553, 1.205, 20.108], [6.728, 3.626, 23.393], [3.149, 3.966, 18.064], [4.982, 10.018, 23.81], [3.284, 2.651, 19.654], [10.225, 7.619, 21.792], [1.675, 0.04, 18.327], [8.502, 1.213, 20.127], [6.84, 6.509, 18.142], [8.504, 10.442, 18.446], [5.084, 0.016, 18.294], [6.732, 10.346, 21.996], [8.484, 10.024, 23.807], [6.728, 2.644, 19.641], [3.232, 5.09, 21.998], [1.156, 5.586, 16.466], [6.723, 7.818, 19.633], [10.228, 10.345, 21.986], [1.451, 3.714, 19.944], [3.226, 2.369, 21.802], [9.719, 8.655, 17.774], [4.982, 0.96, 22.287], [10.231, 8.873, 23.376], [1.479, 0.957, 22.275], [10.22, 2.373, 21.796], [4.256, 6.529, 13.29], [4.527, 6.454, 15.964], [8.441, 6.472, 20.137], [8.48, 2.331, 23.759], [4.982, 6.208, 22.286], [1.442, 8.97, 19.561], [3.233, 8.871, 23.38], [6.742, 7.624, 21.801], [3.235, 7.617, 21.797], [3.233, 10.342, 21.989], [4.976, 4.77, 23.818], [3.675, 1.278, 14.362], [5.013, 1.197, 20.068], [1.481, 7.576, 23.745], [5.004, 3.736, 19.847], [10.337, 7.182, 16.422], [8.395, 5.149, 18.424], [8.491, 7.58, 23.758], [6.73, 5.097, 22.004], [10.291, 0.979, 18.298], [8.479, 0.964, 22.281], [1.48, 6.204, 22.279], [3.269, 7.843, 19.652], [4.974, 2.326, 23.763], [8.511, 3.736, 19.919], [4.986, 7.577, 23.756], [8.481, 4.774, 23.814], [10.23, 5.091, 21.993], [4.963, 6.542, 20.079], [6.736, 8.874, 23.386], [10.227, 3.62, 23.385], [1.482, 10.018, 23.8], [5.547, 10.431, 15.86], [6.819, 3.94, 18.013], [8.449, 9.041, 19.932], [4.045, 8.154, 12.172], [9.251, 7.899, 14.784], [0.31, 8.463, 13.407], [5.007, 9.058, 19.709], [8.952, 5.639, 16.266], [10.254, 6.342, 18.388], [7.276, 9.102, 15.756], [1.088, 10.085, 16.443], [1.75, 1.664, 13.848], [8.049, 5.942, 14.192], [4.98, 5.227, 18.174], [10.462, 3.96, 15.882], [1.476, 3.782, 14.016], [3.206, 8.024, 15.969], [8.518, 6.458, 12.16], [3.394, 9.183, 17.724], [3.071, 6.6, 18.142]]}, "structure_after_r2SCAN": {"cell_angstrom": [10.5, 10.5, 29.0], "elements": "Si O Si O O O O O O Si O O O O Si Si O Si O Si O O O O Si O Si Si O O Si O O Si Si Si O O O Si O Si O O O Si Si Si Si O O O O O O O O O O O Si Si O O Si O O Si O O O O O O O Hf Hf O O Hf O O O Hf O O Hf O Hf O O Hf O Hf O O Hf Hf O O Hf O O Hf O O O O Hf Hf Hf O O O O O Hf O Hf O O O O O O O O Hf Hf O O O Hf Hf Hf O O O O O O Hf Hf O O O O In O Yb O O O Yb O Yb Yb Yb Yb O In O O O", "tags": "00010100001101010001111001111001111101100101001000011001000111011110001111212111112121212121211111221211212122221112212222211211122122121222122211111111111111111111", "positions_angstrom": [[9.522, 5.212, 6.405], [1.116, 10.161, 7.615], [8.882, 2.516, 6.398], [2.423, 9.422, 11.814], [2.77, 6.05, 5.572], [9.712, 4.256, 13.884], [8.828, 3.955, 5.621], [6.67, 3.954, 8.971], [2.35, 8.626, 5.69], [1.227, 9.735, 6.026], [0.494, 5.385, 11.9], [4.394, 9.263, 14.06], [7.623, 1.512, 6.131], [4.498, 8.185, 10.137], [9.323, 7.994, 6.344], [3.379, 4.383, 9.142], [2.025, 3.406, 5.31], [4.542, 7.228, 8.855], [2.175, 1.933, 7.361], [3.102, 0.129, 10.962], [9.842, 9.613, 9.933], [0.736, 1.723, 9.549], [2.526, 1.606, 11.51], [5.944, 7.46, 8.037], [6.15, 8.318, 6.657], [4.693, 0.062, 11.3], [5.135, 0.205, 14.396], [9.616, 8.05, 9.374], [2.87, 0.244, 9.379], [8.635, 5.38, 7.772], [1.447, 2.0, 5.903], [7.349, 10.456, 10.841], [6.18, 2.194, 10.923], [10.764, 0.506, 15.527], [0.462, 4.132, 12.901], [1.438, 2.614, 10.702], [1.71, 0.561, 5.182], [4.266, 3.066, 9.402], [6.307, 0.519, 13.207], [3.375, 7.465, 6.141], [9.518, 6.581, 5.562], [5.677, 6.39, 14.408], [7.717, 8.217, 6.237], [4.222, 5.717, 9.468], [3.365, 7.484, 7.766], [2.111, 4.739, 6.286], [9.627, 5.766, 11.063], [8.258, 4.146, 8.748], [6.875, 0.624, 7.297], [3.033, 4.495, 7.582], [9.944, 7.774, 7.851], [6.834, 7.612, 14.45], [0.391, 2.82, 11.906], [5.924, 9.937, 6.749], [8.842, 2.826, 7.996], [7.986, 8.202, 9.56], [4.935, 7.755, 5.685], [0.576, 4.932, 6.784], [10.242, 9.147, 5.656], [10.372, 6.93, 10.185], [8.205, 9.828, 9.655], [5.803, 2.669, 9.412], [5.98, 1.523, 8.289], [6.572, 5.07, 14.324], [6.156, 0.734, 11.62], [9.056, 4.525, 10.132], [9.222, 0.231, 15.947], [1.67, 0.915, 8.513], [10.326, 1.927, 6.026], [8.086, 10.448, 8.142], [2.085, 3.968, 10.084], [1.768, 7.95, 14.827], [3.811, 1.421, 17.903], [0.574, 10.631, 13.905], [1.957, 4.985, 23.552], [2.022, 5.381, 18.32], [8.962, 6.43, 22.022], [0.753, 2.057, 15.455], [7.269, 1.37, 17.982], [10.601, 8.062, 19.476], [2.025, 6.704, 19.949], [7.283, 9.375, 17.721], [7.206, 2.594, 21.546], [10.717, 2.74, 19.46], [1.951, 2.542, 23.489], [10.704, 4.015, 17.832], [3.706, 3.837, 23.128], [2.027, 1.413, 19.854], [7.207, 3.844, 23.133], [3.613, 4.206, 17.861], [5.46, 10.236, 23.549], [3.762, 2.86, 19.418], [10.704, 7.837, 21.531], [2.154, 0.254, 18.112], [8.968, 1.439, 19.887], [7.33, 6.745, 17.888], [8.94, 10.661, 18.254], [5.538, 0.215, 18.091], [7.21, 10.564, 21.735], [8.963, 10.242, 23.546], [7.202, 2.853, 19.409], [3.71, 5.308, 21.737], [1.617, 5.791, 16.264], [7.185, 8.036, 19.407], [10.707, 10.563, 21.725], [1.926, 3.912, 19.732], [3.705, 2.587, 21.541], [10.074, 8.799, 17.515], [5.46, 1.179, 22.026], [10.71, 9.091, 23.115], [1.958, 1.176, 22.014], [10.699, 2.591, 21.535], [4.642, 6.558, 13.162], [4.912, 6.498, 15.841], [8.906, 6.694, 19.892], [8.958, 2.549, 23.498], [5.46, 6.427, 22.025], [1.87, 9.17, 19.303], [3.712, 9.09, 23.119], [7.22, 7.842, 21.54], [3.714, 7.836, 21.536], [3.712, 10.56, 21.728], [5.454, 4.988, 23.557], [4.052, 1.372, 14.348], [5.478, 1.416, 19.832], [1.96, 7.794, 23.484], [5.48, 3.937, 19.596], [10.756, 7.358, 16.228], [8.865, 5.364, 18.234], [8.97, 7.798, 23.497], [7.209, 5.315, 21.743], [10.744, 1.153, 18.08], [8.958, 1.183, 22.02], [1.959, 6.422, 22.018], [3.73, 8.073, 19.438], [5.453, 2.545, 23.502], [8.99, 3.944, 19.694], [5.465, 7.795, 23.495], [8.96, 4.992, 23.553], [10.709, 5.309, 21.732], [5.425, 6.757, 19.806], [7.215, 9.092, 23.125], [10.706, 3.838, 23.124], [1.961, 10.236, 23.539], [5.957, 10.471, 15.771], [7.304, 4.164, 17.806], [8.932, 9.262, 19.725], [4.318, 8.241, 12.172], [9.621, 8.027, 14.6], [0.706, 8.684, 13.272], [5.459, 9.265, 19.493], [9.411, 5.795, 16.111], [10.741, 6.545, 18.187], [7.72, 9.129, 15.668], [1.49, 10.236, 16.268], [2.148, 1.793, 13.816], [8.398, 6.014, 14.124], [5.468, 5.423, 17.946], [10.909, 4.142, 15.748], [1.774, 3.901, 13.801], [3.553, 8.042, 15.929], [8.584, 6.4, 12.053], [3.827, 9.403, 17.547], [3.484, 6.854, 17.901]]}, "run_times": ["melt and quench of 2 cells with the learned potential PET-MAD, 64 runs (164 atoms): 4,088 to 6,541 s each on 4 vCPUs (AMD EPYC).", "r²SCAN relaxation in VASP, 127 runs (164 atoms): 902 to 9,894 s each on 16 vCPUs (AMD EPYC, Intel Xeon).", "HSE06 single point in VASP, 4 runs (164 atoms): 1,234 to 2,274 s each on 16 vCPUs (AMD EPYC).", "r²SCAN relaxation in VASP, with no result as it passed its time limit: 24,004 s on 16 vCPUs (AMD EPYC)."]}